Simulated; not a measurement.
{"formula": "SrMgGa2", "space_group": "Pnma", "property": "electric field gradients and quadrupole couplings", "method": {"name": "r²SCAN", "program": "dft", "known_error": "In our tests on 74 crystals, 83 quadrupole couplings of various elements lay typically 10% from the measured ones, and within 25% four times in five, though small ones can be far off."}, "notes": ["The gradients are for atoms at rest. Vzz is the tensor's principal value of largest size. A coupling is the size of eQVzz/h, for the isotope's tabulated quadrupole moment Q (Stone, IAEA, INDC(NDS)-0833, 2021). A site's number counts its element's sites in the structure's order."], "caution": "Some of these results are doubtful; see the notes after them.", "values": {"sites": {"Sr": {"Vzz_1e21_V_per_m2": 2.53, "asymmetry": 0.63, "isotope": "87Sr", "quadrupole_coupling_size_MHz": 18.6, "highest_NQR_line_MHz": 3.0}, "Mg": {"Vzz_1e21_V_per_m2": 1.2, "asymmetry": 0.92, "isotope": "25Mg", "quadrupole_coupling_size_MHz": 5.77, "highest_NQR_line_MHz": 1.55}, "Ga1": {"Vzz_1e21_V_per_m2": 4.42, "asymmetry": 0.42, "Vzz_axis": "at 85° to its shortest bond (to Ga)", "isotope": "69Ga", "quadrupole_coupling_size_MHz": 18.3, "highest_NQR_line_MHz": 9.4}, "Ga2": {"Vzz_1e21_V_per_m2": -4.38, "asymmetry": 0.38, "Vzz_axis": "along b", "isotope": "69Ga", "quadrupole_coupling_size_MHz": 18.1, "highest_NQR_line_MHz": 9.27}}}, "structure": {"cell": {"a": 8.33, "b": 4.277, "c": 11.207}, "sites": [["Sr", "4c", 0.1304, 0.25, 0.132], ["Mg", "4c", 0.5018, 0.25, 0.8893], ["Ga", "4c", 0.178, 0.25, 0.8258], ["Ga", "4c", 0.2293, 0.25, 0.4243]], "relaxed_in": "r²SCAN", "starting_structure": "a calculated one from the Alexandria database"}, "ground_state": {"method": "r²SCAN", "program": "dft", "energy_above_hull_meV_per_atom": 30, "magnetic_order": "none"}, "notes_on_the_results": {"notes": ["By Löwdin's projections, Ga1's p orbital along the axis of Vzz holds 0.83 electrons, and the two across it 0.86 each on average; Ga2's p orbital along the axis of Vzz holds 0.87 electrons, and the two across it 0.94 each on average. These counts move charge from anions to cations, so they compare only between sites with like neighbours, and to about 0.03 electron. In our tests an imbalance of under 0.2 electron followed the gradient poorly.", "At Sr and Mg, a coarser mesh of k-points may change the gradient by up to a quarter, or by 0.04 × 10²¹ V/m² where it is small.", "Where the asymmetry is near 1, Vzz's sign and axis say little."]}, "run_times": {"this_property": ["r²SCAN single point with electric field gradients, 2 runs (16 atoms): 15 s (520 k-points) and 20 s (240 k-points) on 16 vCPUs.", "r²SCAN single point (16 atoms, 240 k-points): 23 s on 16 vCPUs (Intel Xeon).", "Together these used 15 vCPU-minutes."]}}